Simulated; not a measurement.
{"formula": "NaCaFeF6", "space_group": "P321", "property": "orbital make-up of the electronic states", "method": {"name": "r²SCAN+U (U = 2.5 eV on Fe), with Löwdin's projections of the states", "program": "our DFT code", "known_error": "In our tests on eleven compounds of Cr to Ni, VASP's U, which acts on other orbitals than our DFT code's, gave the d states 1 to 9 points more of the valence edge, in one made the lowest empty state another band's, and moved the d states' centre up by up to 0.4 eV and the anion's p down by up to 0.6 in the five where those were compared, while another choice of orbitals often changes a share by 10 to 60% of itself."}, "notes": ["Our DFT code projects the states on free atoms' orbitals, made orthogonal by Löwdin's method, and our own script averages over energy, so counts and shares are approximate.", "A shell's centre is the mean energy of the middle 80% of its filled states, over all its element's atoms, and its marks are the means around their 10% and 90% points. Its count includes its share of the bonds, so a formally empty shell has one too.", "What a shell has below the lowest energy that is counted, as in the 2s bands of N, O and F, is left out, so its count can be short.", "Energies are from the valence-band top, and states are counted down to −12 eV. A shell may have gaps between its marks, so its centre is a mean and needn't be a level. Weight in a distant band can pull a mark far out, and the centre too.", "The U lowers the filled states of the shell that it acts on and raises the empty ones, so these figures depend on its size.", "The shares of the highest filled and the lowest empty state are means over any states that are degenerate with them. Those within 0.3 eV can differ, since a flatter band nearby can outweigh that state.", "The rest of the states lies in shells that aren't named, such as most elements' outer s, or in no orbital, as between the atoms. Most metals' empty p shells aren't projected on, so their neighbours' counts and shares take in part of that weight.", "The empty d shell of Ca is projected on for the shares, and not for the counts.", "The d shell of Ca is wide enough to take in part of the neighbours' states, so its weight in the filled states can be too high.", "The remaining notes are on the crystal's structure and ground state.", "In our tests on five chlorides and bromides, the gap in r²SCAN with a U was up to 1.5 eV too narrow. We have tested no fluoride, whose gap may be several eV too narrow.", "r²SCAN+U can choose the wrong magnetic order, or give one to a crystal that really has none."], "caution": "The crystal's structure or ground state is in some doubt; see the notes after the results.", "values": {"filled_shells": {"Fe 3d": {"electrons_per_atom": 5.5, "centre_eV": -4.95, "lower_mark_eV": -6.0, "upper_mark_eV": -1.1}, "F 2p": {"electrons_per_atom": 5.7, "centre_eV": -1.97, "lower_mark_eV": -3.4, "upper_mark_eV": -1.0}}, "shares_within_0.3_eV_of_the_valence_band_top_percent": {"F 2p": 72, "Fe 3d": 25, "Ca 3d": 1, "the rest": 2}, "shares_within_0.3_eV_of_the_conduction_band_bottom_percent": {"Fe 3d": 92, "F 2p": 7}, "shares_of_the_highest_filled_state_percent": {"F 2p": 74, "Fe 3d": 25, "the rest": 2}, "shares_of_the_lowest_empty_state_percent": {"Fe 3d": 92, "F 2p": 7, "the rest": 1}, "other_spins_edge_below_the_valence_band_top_eV": 0.89, "other_spins_edge_above_the_conduction_band_bottom_eV": 2.99, "top_and_bottom_have_opposite_spins": true}, "structure": {"cell": {"a": 9.135, "c": 5.133}, "sites": [["Na", "3e", 0.2887, 0, 0], ["Ca", "3f", 0.6289, 0, 0.5], ["Fe", "1b", 0, 0, 0.5], ["Fe", "2d", "1/3", "2/3", -0.0032], ["F", "6g", 0.0846, 0.8812, 0.2898], ["F", "6g", 0.1335, 0.5482, 0.2148], ["F", "6g", 0.2235, 0.7569, 0.7781]], "relaxed_in": "r²SCAN+U (U = 2.5 eV on Fe)", "starting_structure": "a guess, made by putting other elements into another crystal's structure, and relaxing or resizing it with learned potentials"}, "ground_state": {"method": "r²SCAN+U", "program": "our DFT code", "energy_above_hull_meV_per_atom": 4, "magnetic_order": "ferromagnetic", "kind_of_order_is_decided_in_this_method": false}, "notes_on_the_results": {"notes": ["The remaining notes are on the crystal's structure and ground state.", "The magnetic order is undecided, since the lowest states are too close to rank with confidence."]}, "run_times": {"this_property": ["Our DFT code, r²SCAN+U single point with density of states, 2 runs (27 atoms, 80 k-points, 539-point k-mesh for the density of states, spin-polarised): 85 s to 3.7 min each on 16 vCPUs.", "Of these, the runs added for the analysis of the shells (methods run: r²SCAN+U) used 23 vCPU-minutes.", "Of these, the runs added for the analysis of the band edges (methods run: r²SCAN+U) used 60 vCPU-minutes.", "A calculation may also rest on runs that weren't added for it."]}}